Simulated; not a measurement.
{"formula": "Sr4BiAsO", "space_group": "I4mm", "property": "Raman spectrum", "method": {"name": "harmonic modes at Γ, from force constants by displacements in r²SCAN+rVV10, and Born charges and Raman tensors by perturbation theory in r²SCAN, with Placzek's formula for a powder's areas at 532 nm and 300 K, off resonance", "program": "The DFT code, with our own scripts for the modes, their symmetries and their areas", "known_error": "In our tests on 40 insulators, half of 110 measured Raman lines were met within 1.4%, and nine in ten within 7%; the line of largest area was the one that is measured strongest in 8 of 10 crystals (whose spectra we took from memory), and no efficiency was set against a measured one."}, "notes": ["Strongest means of largest area. Widths aren't calculated, and a narrow line may stand taller.", "Only a few kinds of bond are examined in naming a mode's motion, so it may also stretch others.", "The vibrations are calculated without spin–orbit coupling, which can shift them with such heavy atoms.", "Stability away from Γ wasn't calculated.", "The remaining notes are on the crystal's structure and ground state.", "Without spin–orbit coupling, the gap in r²SCAN+rVV10 of a compound of Pb, Bi or Po can be far wider than the real one, as it is in PbTe and Bi₂Te₃.", "With spin–orbit coupling a gap in r²SCAN+rVV10 is usually too narrow, so it needn't be nearer the real one than the gap without."], "caution": "Some of these results are doubtful; see the notes after them.", "structure": {"cell": {"a": 4.888, "c": 17.271}, "sites": [["Sr", "2a", 0, 0, 0], ["Sr", "2a", 0, 0, 0.3514], ["Sr", "4b", 0, 0.5, 0.1586], ["Bi", "2a", 0, 0, 0.8036], ["As", "2a", 0, 0, 0.5315], ["O", "2a", 0, 0, 0.143]], "relaxed_in": "r²SCAN+rVV10", "starting_structure": "a calculated one, made by putting other elements into a structure from the Materials Project or the Crystallography Open Database and relaxing it with the learned potential PET-OMat"}, "values": {"lines_allowed_by_symmetry": 12, "strongest_line_cm-1": 95, "strongest_line_percent_of_area": 45, "strongest_line_efficiency_1e-9_per_cm_per_sr": 340, "total_efficiency_1e-9_per_cm_per_sr": 750, "lines": [{"frequency_cm-1": 63, "symmetry": "E", "area_percent_of_strongest": 14, "kinetic_energy_and_motion": "Bi 49%, Sr 44%"}, {"frequency_cm-1": 73, "symmetry": "E", "area_percent_of_strongest": 2, "kinetic_energy_and_motion": "Sr 78%, As 21%"}, {"frequency_cm-1": 87, "symmetry": "B1", "area_percent_of_strongest": 9, "kinetic_energy_and_motion": "Sr 100%"}, {"frequency_cm-1": 95, "symmetry": "A1", "area_percent_of_strongest": 13, "kinetic_energy_and_motion": "Sr 54%, Bi 40%"}, {"frequency_cm-1": 95, "symmetry": "E", "area_percent_of_strongest": 100, "kinetic_energy_and_motion": "Sr 76%"}, {"frequency_cm-1": 106, "symmetry": "E", "area_percent_of_strongest": 2, "kinetic_energy_and_motion": "As 52%, Sr 45%"}, {"frequency_cm-1": 107, "symmetry": "A1", "area_percent_of_strongest": 7, "kinetic_energy_and_motion": "Sr 66%, Bi 28%"}, {"frequency_cm-1": 149, "symmetry": "A1", "area_percent_of_strongest": 31, "kinetic_energy_and_motion": "As 76%, Sr 24%"}, {"frequency_cm-1": 161, "symmetry": "E", "area_percent_of_strongest": 21, "kinetic_energy_and_motion": "Sr 94%"}, {"frequency_cm-1": 170, "symmetry": "A1", "area_percent_of_strongest": 10, "kinetic_energy_and_motion": "Sr 92%"}, {"frequency_cm-1": 289, "symmetry": "A1", "area_percent_of_strongest": 6, "kinetic_energy_and_motion": "O 89%; stretches Sr–O"}, {"frequency_cm-1": 320, "symmetry": "E", "area_percent_of_strongest": 8, "kinetic_energy_and_motion": "O 90%; stretches Sr–O"}], "optical_modes_by_where_symmetry_allows_them": {"Raman": "B1", "Raman and infrared": "5A1 + 6E"}, "mean_electronic_permittivity": 7.35}, "ground_state": {"method": "r²SCAN+rVV10", "program": "dft", "energy_above_hull_meV_per_atom": 0, "magnetic_order": "none"}, "notes_on_the_results": {"notes": ["For the three strongest lines, the sites with at least 15% of the kinetic energy are: Sr2 (65%) in the E line at 95 cm⁻¹; As (76%) in the A1 line at 149 cm⁻¹; Sr3 (91%) in the E line at 161 cm⁻¹. An element's sites are numbered in the structure's order.", "With a least direct gap of only 1.46 eV in r²SCAN+rVV10, the Raman strengths are rough, and in our test a gap of 1.2 eV gave ZnO the wrong strongest line. They grow fast as a gap narrows, so any error in the gap shows in them, and a laser of 2.33 eV that is near the real gap, or above it, gives other strengths, by resonance.", "Polar modes are given at their transverse frequencies, with only the Raman area that is scattered within about 15 cm⁻¹ of those. Their longitudinal and oblique waves scatter at other frequencies, up to 356 cm⁻¹, and are left out of the lines, the total and the shares."]}, "run_times": {"this_property": ["r²SCAN+rVV10 finite-difference Γ-point phonons with their ground state (7 atoms, 147 k-points): 1.7 min on 16 vCPUs (Intel Xeon).", "r²SCAN DFPT permittivity and Born charges with their ground state (7 atoms, 147 k-points, 1,176-point k-mesh for the density and further k-points of its own for the field's response): 57 s on 16 vCPUs (AMD EPYC).", "r²SCAN DFPT Raman tensors and χ⁽²⁾ with their ground state (7 atoms, 5×5×5 k-mesh, 12×12×12 k-mesh for the density and further k-points of its own for the field's response): 7.8 min on 16 vCPUs (Intel Xeon).", "Together these used 2.8 vCPU-hours."]}}